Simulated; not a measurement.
{"formula": "ScTiCu4", "space_group": "P4/mmm", "property": "Bader charges", "method": {"name": "r²SCAN, with Bader's analysis of the density", "program": "our DFT code", "known_error": "In our tests on over 100 crystals, our DFT code's and VASP's mean charges of an element differed by 0.01 e in the median, and by about 0.3 e at most, in perchlorates, where our DFT code's match a calculation with all the electrons."}, "notes": ["Sites are numbered by element in the order of the structure's list, and are given only where an element's atoms differ by 0.05 e or more.", "A Bader charge is not an oxidation state: in a salt it's usually smaller, and in an alloy it also counts how the atoms share the space.", "Our own script averages the atoms' charges, and gives any maximum of the density on a bond between two like atoms of a non-metal or metalloid to those atoms.", "Electrons between the atoms, as in an electride, count as an atom's unless the density has a maximum there.", "The remaining notes are on the crystal's structure and ground state.", "r²SCAN can give a metal moments that are too large, or that the real one lacks, and can choose the wrong order."], "caution": "The crystal's structure or ground state is in some doubt; see the notes after the results.", "values": {"mean_charges_e": {"Sc": 1.51, "Ti": 1.35, "Cu": -0.71}, "charges_of_unlike_sites_e": {"Cu1": -0.66, "Cu2": -0.77}, "mean_basin_volumes_Å3": {"Sc": 10.6, "Ti": 10.4, "Cu": 15.7}}, "structure": {"cell": {"a": 3.196, "c": 8.204}, "sites": [["Sc", "1a", 0, 0, 0], ["Ti", "1d", 0.5, 0.5, 0.5], ["Cu", "2g", 0, 0, 0.3347], ["Cu", "2h", 0.5, 0.5, 0.184]], "relaxed_in": "r²SCAN", "starting_structure": "a calculated one from the Alexandria database"}, "ground_state": {"method": "r²SCAN", "program": "our DFT code", "energy_above_hull_meV_per_atom": 15, "magnetic_order": "antiferromagnetic", "kind_of_order_is_decided_in_this_method": false}, "notes_on_the_results": {"notes": ["The remaining notes are on the crystal's structure and ground state.", "The magnetic order is undecided, since the lowest states are too close to rank with confidence."]}, "run_times": {"this_property": ["Our DFT code, r²SCAN single point with Bader charges (12 atoms, 484 k-points, spin-polarised): 29 s on 16 vCPUs (AMD EPYC)."]}}